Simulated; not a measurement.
{"formula": "MnI2·2H2O", "space_group": "C2/m", "property": "band gap", "method": {"name": "HSE06, without phonons or spin–orbit coupling, but for the values that name the coupling", "program": "dft"}, "notes": ["Whether the gap is direct is judged in the zone of the magnetic cell, which is twice as large as the crystal's primitive cell and folds its bands.", "Excitations within a partly filled d shell can absorb light far below this gap.", "That is with the moments along c, and is only an estimate, since a magnet's band edges may be other states in the two methods.", "The remaining notes are on the crystal's structure and ground state.", "r²SCAN+U+rVV10 can choose the wrong magnetic order, or give one to a crystal that really has none."], "values": {"band_gap_eV": 4.26, "gap_type": "direct", "least_direct_gap_eV": 4.26, "band_gap_with_spin_orbit_eV": 4.19, "sizes_of_the_largest_moments_within_atomic_spheres_μB": {"Mn": 4.18}}, "structure": {"cell": {"a": 8.277, "b": 9.187, "c": 4.163, "beta": 98.49}, "sites": [["Mn", "2a", 0, 0, 0], ["O", "4g", 0, 0.2302, 0], ["H", "8j", 0.0741, 0.293, 0.1414], ["I", "4i", 0.2522, 0, 0.5614]], "relaxed_in": "r²SCAN+U+rVV10 (U = 1.7 eV on Mn)", "starting_structure": "a calculated one, made by putting other elements into a structure from the Materials Project or the Crystallography Open Database and relaxing it with the learned potential PET-OMat"}, "ground_state": {"method": "r²SCAN+U+rVV10", "program": "dft", "energy_above_hull_meV_per_atom": 0, "band_gap_eV": 3.66, "band_gap_with_spin_orbit_eV": 3.59, "magnetic_order": "antiferromagnetic"}, "notes_on_the_results": {"notes": ["The gap with spin–orbit coupling is HSE06's, less the 0.07 eV that the coupling takes from the gap in r²SCAN+U+rVV10 on this structure."], "on_the_method": {"known_error": "We have no test on such salts of divalent manganese, and in our tests on ten ionic halides without moments, to which it gave 4 to 6 eV, HSE06 was 1.1 to 2.6 eV narrower than the measured band gap."}}, "run_times": {"this_property": ["HSE06 single point with band energies (18 atoms, 18 k-points, bands at 4 k-points, spin-polarised): 23 s on 16 vCPUs (AMD EPYC)."]}}